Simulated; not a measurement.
{"formula": "CaSn5Te6", "space_group": "C2/m", "property": "Seebeck coefficient against doping and temperature", "of": {"carriers": "electrons"}, "method": {"name": "Boltzmann equation at a constant relaxation time, on r²SCAN's bands with spin–orbit coupling and without rVV10", "program": "The DFT code and BoltzTraP2 26.3.1", "known_error": "In our tests on 18 doped crystals with gaps under 1 eV in r²SCAN, it missed 76 measured coefficients by 24 μV/K in the median, and nine in ten by under 100."}, "notes": ["BoltzTraP2 interpolated the bands from 524 k-points that symmetry leaves distinct, and misses further points near the edges by about 4 meV.", "The undoped values hang on the gap, and the coefficient above all on the assumption that electrons and holes have the same relaxation time. At 300 K they hold only for a perfect crystal, since a real one's defects can outnumber so few carriers.", "Each mass is that of one parabolic band with as many electrons and the same conductivity or Seebeck coefficient. Those are of the electrons alone, and count the undoped crystal's own among them.", "The values without an axis are for grains of all orientations side by side. In so low a symmetry the axes are the conductivity's principal ones, which are found anew at each doping and temperature.", "While one sign of carrier conducts, the coefficient depends on how the relaxation time changes with energy, and not on its length. The second set of values has scattering in proportion to the density of states, which in doped crystals missed measurements by more, nearly always falling short, and sometimes had the wrong sign.", "The highest power factor is sought among the dopings of 10¹⁷ to 10²¹ per cm³ that give the coefficient the carriers' own sign, and leave the Fermi level within 0.5 eV of the gap.", "Doping only moves the Fermi level in the static crystal's bands, which is crude at 10²¹ per cm³. Phonon drag and polarons are left out, and whether the crystal can be so doped or so heated isn't calculated.", "The remaining notes are on the crystal's structure and ground state.", "The ground state's two gaps alone don't show whether spin–orbit coupling has inverted the bands.", "Without spin–orbit coupling, a narrow gap in r²SCAN+rVV10 of a compound of Sb, Te, Hg or Tl can be too wide as well as too narrow.", "With spin–orbit coupling a gap in r²SCAN+rVV10 is usually too narrow, unless the bands are inverted, so it needn't be nearer the real one than the gap without."], "caution": "Some of these results are doubtful; see the notes after them.", "values": {"net_doping_per_cm3": [1e+18, 1e+19, 1e+20, 1e+21], "seebeck_coefficient_microvolt_per_K": {"300 K": [-290, -193, -127, -38], "600 K": [-420, -356, -207, -80], "900 K": [-17, -318, -266, -118]}, "seebeck_coefficient_with_scattering_by_density_of_states_microvolt_per_K": {"300 K": [-158, -22, -13, 0], "600 K": [-172, -136, -36, -10], "900 K": [92, -83, -84, -24]}, "seebeck_coefficient_by_axis_microvolt_per_K": {"best conducting": {"300 K": [-283, -196, -131, -35], "600 K": [-432, -364, -209, -76], "900 K": [-39, -342, -266, -113]}, "second": {"300 K": [-276, -164, -135, -38], "600 K": [-380, -374, -214, -80], "900 K": [-48, -317, -272, -119]}, "third": {"300 K": [-330, -228, -109, -44], "600 K": [-443, -327, -194, -88], "900 K": [47, -279, -259, -123]}}, "conductivity_over_relaxation_time_1e18_per_ohm_m_s": {"300 K": [0.18, 1.5, 12, 74], "600 K": [0.14, 1.2, 10, 69], "900 K": [0.75, 1.1, 8.5, 62]}, "conductivity_over_relaxation_time_by_axis_1e18_per_ohm_m_s": {"best conducting": {"300 K": [0.24, 1.9, 16, 100], "600 K": [0.19, 1.5, 14, 93], "900 K": [0.93, 1.5, 12, 83]}, "second": {"300 K": [0.2, 1.5, 10, 70], "600 K": [0.12, 1.0, 9.2, 64], "900 K": [0.68, 1.0, 7.8, 58]}, "third": {"300 K": [0.11, 1.1, 8.9, 51], "600 K": [0.12, 0.97, 7.5, 49], "900 K": [0.65, 0.9, 6.2, 45]}}, "undoped_seebeck_coefficient_microvolt_per_K": {"300 K": 115, "600 K": 67, "900 K": 41}, "undoped_seebeck_coefficient_with_scattering_by_density_of_states_microvolt_per_K": {"300 K": 234, "600 K": 165, "900 K": 113}, "undoped_seebeck_coefficient_by_axis_microvolt_per_K": {"best conducting": {"300 K": 181, "600 K": 83, "900 K": 25}, "second": {"300 K": 70, "600 K": 109, "900 K": 2}, "third": {"300 K": 22, "600 K": -11, "900 K": 102}}, "undoped_conductivity_over_relaxation_time_1e18_per_ohm_m_s": {"300 K": 0.00062, "600 K": 0.085, "900 K": 0.76}, "undoped_conductivity_over_relaxation_time_by_axis_1e18_per_ohm_m_s": {"best conducting": {"300 K": 0.00091, "600 K": 0.11, "900 K": 0.94}, "second": {"300 K": 0.00062, "600 K": 0.077, "900 K": 0.68}, "third": {"300 K": 0.00034, "600 K": 0.066, "900 K": 0.66}}, "undoped_carriers_of_each_sign_per_cm3": {"300 K": 1300000000000000.0, "600 K": 2.9e+17, "900 K": 3.6e+18}, "fermi_level_above_the_conduction_band_bottom_eV": {"300 K": [0.0, 0.08, 0.18, 0.37], "600 K": [-0.12, 0.0, 0.14, 0.35], "900 K": [-0.19, -0.11, 0.07, 0.32]}, "conductivity_mass_in_electron_masses": {"300 K": [0.15, 0.19, 0.24, 0.38], "600 K": [0.23, 0.24, 0.28, 0.41], "900 K": [0.31, 0.31, 0.33, 0.46]}, "seebeck_mass_in_electron_masses": {"300 K": [0.2, 0.42, 1.0, 1.3], "600 K": [0.72, 0.81, 1.1, 1.4], "900 K": [1.1, 1.1, 1.2, 1.5]}, "highest_power_factor_over_relaxation_time_1e10_W_per_m_K2_s": {"300 K": 21, "600 K": 53, "900 K": 88}, "doping_at_that_power_factor_per_cm3": {"300 K": 2e+20, "600 K": 3e+20, "900 K": 6e+20}, "seebeck_coefficient_at_that_power_factor_microvolt_per_K": {"300 K": -102, "600 K": -139, "900 K": -148}, "gap_of_these_bands_eV": 0.35}, "structure": {"cell": {"a": 7.772, "b": 13.464, "c": 7.777, "beta": 109.44}, "sites": [["Ca", "2a", 0, 0, 0], ["Sn", "2d", 0, 0.5, 0.5], ["Sn", "4g", 0, 0.3319, 0], ["Sn", "4h", 0, 0.1641, 0.5], ["Te", "4i", 0.2506, 0, 0.7516], ["Te", "8j", 0.2498, 0.1667, 0.2497]], "relaxed_in": "r²SCAN+rVV10", "starting_structure": "a calculated one from the Alexandria database"}, "ground_state": {"method": "r²SCAN+rVV10", "program": "dft", "energy_above_hull_meV_per_atom": 21, "magnetic_order": "none"}, "notes_on_the_results": {"notes": ["The undoped crystal's own electrons and holes change the coefficient by 10 μV/K or more up to 10¹⁸ per cm³ at 600 K and up to 10¹⁹ at 900 K, and the second set's often at heavier doping and lower temperature too. Those values hang on the gap, and on giving electrons and holes the same relaxation time. r²SCAN usually makes a gap too narrow. HSE06 gives these bands a gap of 0.51 eV.", "The bands have a gap of 0.35 eV, against a gap of 0.52 eV without spin–orbit coupling.", "Within 0.3 eV of their bottom, the conduction bands have minima at the zone-boundary point k = (0, 1, 0) (one valley), at Γ (one valley, 0.11 eV higher), at a point near k = (0.43, 0.73, −0.42) (4 valleys, 0.14 eV higher) and at a point near k = (0.5, 0, 0.31) (2 valleys, 0.29 eV higher). Here k is in the reciprocal axes of the conventional cell. Valleys with a barrier of under 15 meV between them count as one."]}, "run_times": {"this_property": ["r²SCAN single point, 2 runs (12 atoms): 13 s (3×3×3 k-mesh) and 25 s (108 k-points) on 4 vCPUs (AMD EPYC).", "r²SCAN single point with band energies, 2 runs (12 atoms, 4×4×4 k-mesh): 10 s (bands at 35 k-points) and 19 s (bands at 95 k-points) on 16 vCPUs (AMD EPYC).", "r²SCAN+SOC single point with band energies, 5 runs (12 atoms, 60 k-points): from 50 s (bands at 38 k-points) to 3.6 min (bands at 191 k-points) on 16 vCPUs, summing to 9.5 min.", "BoltzTraP2, band interpolation and Boltzmann transport (12 atoms, 11 bands, 524 irreducible k-points): 22 s on 4 vCPUs (AMD EPYC).", "BoltzTraP2, band interpolation and search for valleys (12 atoms, 11 bands, 524 irreducible k-points): 16 s on 4 vCPUs (AMD EPYC).", "Together these used 2.7 vCPU-hours."]}}